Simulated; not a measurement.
{"formula": "Mg2CdSeS2", "space_group": "Cmc2_1", "property": "surface energy and band edges", "of": {"face": "(1 0 0)", "terminations": ["CdSe, with MgS at 2.15 Å beneath it as cut", "MgS, with MgS at 1.89 Å beneath it as cut"]}, "method": {"name": "r²SCAN+rVV10 on a slab, with HSE06 for the band edges that are marked so", "program": "dft", "known_error": "In our tests on ten faces, ionisation energies were on average 0.4 eV off in HSE06 and 0.8 in r²SCAN, and up to 1.1 and 1.7 too low (MgO), and seven faces' affinities 0.3 and 0.4 eV off on average, and up to 0.9 and 1.2; the surface energy is untested."}, "notes": ["The band edges are the crystal's own, and leave out the face's states in the gap, which either side may hold.", "The cut breaks 4.2 Cd–S (2.55 Å) and 4.2 Mg–Se (2.56 Å) bonds per nm², for the two new faces together.", "The slab's two sides differ, so its energy and stress are their means, and any pair of numbers is in the order of the terminations.", "The slab is bare and stoichiometric. A learned potential (PET-OMat) chose its cut and starting positions, from which r²SCAN+rVV10 relaxed it, with its middle held. A reconstruction may have been missed.", "The remaining notes are on the crystal's structure and ground state.", "The gap in r²SCAN+rVV10 is typically 20 to 30% too narrow, by our tests."], "structure": {"cell": {"a": 12.379, "b": 7.112, "c": 6.644}, "sites": [["Mg", "8b", 0.1739, 0.1601, 0], ["Cd", "4a", 0, 0.3201, 0.4829], ["Se", "4a", 0, 0.3205, 0.8823], ["S", "8b", 0.1735, 0.1604, 0.3684]], "relaxed_in": "r²SCAN+rVV10", "starting_structure": "a calculated one from the Alexandria database", "slab": {"atoms": 36, "thickness_A": 18.6, "surface_cell": {"a": 6.64, "b": 7.11, "gamma": 90.0}}}, "values": {"mean_surface_energy_J_per_m2": 0.58, "ionisation_energy_eV": [6.83, 6.59], "electron_affinity_eV": [3.9, 3.66], "ionisation_energy_hse06_eV": [7.15, 6.94], "electron_affinity_hse06_eV": [3.71, 3.5], "filled_surface_states_above_valence_top_eV": 0.23, "mean_tensile_surface_stress_averaged_over_directions_N_per_m": 0.3, "outer_atoms_move_out_from_slab_middle_A": [{"Se": 0.2, "Cd": -0.44}, {"Mg": -0.38, "S": 0.1}]}, "ground_state": {"method": "r²SCAN+rVV10", "program": "dft", "energy_above_hull_meV_per_atom": 59, "magnetic_order": "none"}, "run_times": {"this_property": ["The learned potential PET-OMat, first guess at the structure, which DFT may not use (12 atoms): 13 s on 4 vCPUs (Intel Xeon).", "The learned potential PET-OMat, screening and relaxations of candidate slabs, 3 runs (at most 128 atoms): from 38 s (1 face) to 5.2 min (12 faces) on 16 vCPUs (AMD EPYC), summing to 6.8 min.", "r²SCAN+rVV10 single point, 4 runs (cell with vacuum): from 16 s (36 atoms, 12 k-points) to 67 s (60 atoms, 8 k-points) on 16 vCPUs, summing to 2.4 min.", "r²SCAN+rVV10 single point, 9 runs: from 9 s (12 atoms, 48 k-points) to 50 s (36 atoms, 8 k-points, cell with vacuum) on 4 vCPUs, summing to 4.1 min.", "r²SCAN+rVV10 relaxation in a fixed cell, 3 runs (cell with vacuum): from 39 s (24 atoms, 9 k-points, 4 steps) to 6.3 min (36 atoms, 6 k-points, 5 steps) on 4 vCPUs (AMD EPYC), summing to 7.7 min.", "r²SCAN+rVV10 relaxation in a fixed cell, 3 runs (cell with vacuum): from 35 s (36 atoms, 9 k-points, 4 steps) to 76 s (60 atoms, 6 k-points, 6 steps) on 16 vCPUs (Intel Xeon), summing to 2.5 min.", "r²SCAN+rVV10 single point with band energies, 3 runs (cell with vacuum): from 47 s (36 atoms, 12 k-points, bands at 16 k-points) to 1.8 min (60 atoms, 8 k-points, bands at 14 k-points) on 16 vCPUs (Intel Xeon), summing to 3.6 min.", "r²SCAN+rVV10 single point with band energies, 2 runs (12 atoms, 36 k-points, bands at 1 k-point): 18 to 19 s each on 4 vCPUs (Intel Xeon).", "HSE06 single point with band energies (12 atoms, 36 k-points, bands at 1 k-point): 30 s on 16 vCPUs (Intel Xeon).", "HSE06 single point, 3 runs (cell with vacuum): from 40 s (24 atoms, 4 k-points) to 49 s (36 atoms, 2 k-points) on 16 vCPUs (Intel Xeon), summing to 2.2 min.", "Together these used 5.7 vCPU-hours.", "These runs were for 3 cuts of its faces together."]}}